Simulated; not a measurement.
{"material": "amorphous Hf₃₉Zr₃₆La₂₅ oxynitride with 6% N", "nominal_atomic_percent": {"Hf": 13.83, "La": 8.86, "N": 3.87, "O": 60.67, "Zr": 12.76}, "how_its_cells_were_made": "The learned potential PET-MAD-S 1.6 cooled 6 melts of about 102 atoms (starting temperature 4300 to 4500 K) at 95 to 290 K/ps, with its pressure corrected to DFT's, to 45% of their starting temperature, and then to 300 K in a few ps. VASP, in r²SCAN+rVV10 without spin, then relaxed each glass's atoms and volume at 0 K. Springs kept the hot anions from pairing. So fast a quench leaves more disorder than a real glass has, and the composition may really crystallise or unmix.", "cells": 6, "density": {"method": "The volume that VASP's r²SCAN+rVV10 gave after the learned potential's quench.", "known_error": "It was 4% from the measured density (root mean square) in 45 oxide glasses and dense films.", "g_per_cm3": 7.14}, "thermal_conductivity": {"method": "Calculated by the harmonic theory of Allen and Feldman, in r²SCAN+rVV10 without spin, by our plane-wave PAW DFT code. That relaxed each cell's atoms again at its volume, to 0.003 eV/Å, and found its force constants by perturbation theory, at 500 eV and Γ. They were interpolated to 4×4×4 wavevectors, with the long-ranged forces of the Born charges. A mode's diffusivity sums its couplings to the others by the heat flux, and we gave that sum's delta function a Gaussian's standard deviation of 0.97 to 1.1 meV, which is four spacings of the lower half of the modes. The modes have Bose–Einstein statistics, and the structure is frozen at every temperature. Anharmonicity, the long free paths of sound waves, any electrons' heat and a film's interfaces are left out.", "known_error": "It usually reads low, and it failed its check on films. For about 55 bulk oxide glasses at room temperature, it gave a median 0.8 of the measured value, and 0.65 to 1.1 for eight in ten. About a quarter of those were measured as diffusivities, which we multiplied by our own heat capacities. For 19 oxide and nitride films the median was 0.8 too, but that range was 0.5 to 1.6, and it predicted the changes between one laboratory's films no better than assuming none. In–Zn and In–Ga–Zn oxides read 0.45 to 0.75, and no oxide of Hf or Zr could be checked. Other temperatures are nearly unchecked, and the cold values can be much lower still, as Si₃N₄'s was at 100 K.", "numerical_tests": "In tests on three to fourteen oxide cells each, other k-points, a higher cutoff or HSE06 moved the value at 300 K by under 2%. Twice the atoms moved Al₂O₃'s by 2%, and SiO₂'s by −1 ± 8%. VASP's force constants, with our own sum, agreed within 3% in two cells.", "cautions": ["Some of these results are doubtful; see the notes after them."], "at_300_k_w_per_m_k": 0.8, "its_standard_error_over_the_cells": 0.01, "by_cell_at_300_k_w_per_m_k": {"1": 0.793, "2": 0.813, "3": 0.749, "4": 0.798, "5": 0.856, "6": 0.79}, "thermal_diffusivity_at_300_k_mm2_per_s": 0.338, "by_temperature_w_per_m_k": {"100 K": 0.409, "150 K": 0.56, "200 K": 0.67, "250 K": 0.746, "300 K": 0.8, "400 K": 0.865, "500 K": 0.901, "600 K": 0.922}, "notes_on_the_results": {"cautions": ["In cell 1, some interpolated modes away from Γ are imaginary, and are left out."]}}, "minimum_thermal_conductivity": {"method": "Cahill and Pohl's formula, for comparison, with the speeds of sound from Voigt's averages of VASP's r²SCAN+rVV10 elastic constants. For those a learned potential proposed how the ions follow a strain.", "known_error": "For about 75 oxides and nitrides, the value at 300 K was a median 1.0 times the measured one, and 0.7 to 1.6 for eight in ten. Such cells' Young's moduli average about a fifth under the measured ones, so the speeds are probably a tenth low.", "longitudinal_and_transverse_speeds_km_per_s": [4.86, 2.47], "at_300_k_w_per_m_k": 0.86, "at_high_temperature_w_per_m_k": 0.95}, "thermodynamics": {"method": "Our harmonic sums over the same r²SCAN+rVV10 modes of our DFT code, at constant volume.", "known_error": "They weren't checked against measurements. They leave out anharmonicity, expansion, the glass transition and the configurational entropy.", "heat_capacity_j_per_g_k": {"100 K": 0.145, "150 K": 0.214, "200 K": 0.266, "250 K": 0.304, "300 K": 0.331, "400 K": 0.365, "500 K": 0.384, "600 K": 0.395}, "vibrational_entropy_at_300_k_j_per_k_and_mole_of_atoms": 21.4, "zero_point_energy_mev_per_atom": 63.2}, "vibrations": {"method": "Our sums over the same harmonic r²SCAN+rVV10 modes and Allen–Feldman diffusivities of our DFT code, with the cells pooled. A participation ratio is 1 where all atoms share a mode's energy equally.", "known_error": "They weren't checked against measurements. In four cells of various glasses, VASP's wavenumbers agreed within about 5 cm⁻¹ (root mean square). So small a cell describes the lowest band poorly, and overstates a localised mode's participation ratio.", "columns": ["per cent of the modes", "their mean diffusivity in mm²/s", "per cent of the conductivity at 300 K", "their mean participation ratio at Γ", "per cent of the infrared intensity at Γ, by the Born charges of every cell"], "by_wavenumber_per_cm": {"0 to 50": [2.2, 0.782, 6.4, 0.17, 0.2], "50 to 100": [8.8, 0.473, 15.4, 0.23, 1.2], "100 to 150": [10.4, 0.398, 15.2, 0.28, 2.4], "150 to 200": [9.5, 0.336, 11.3, 0.36, 5.1], "200 to 250": [9.0, 0.286, 8.9, 0.37, 7.7], "250 to 300": [8.2, 0.276, 7.4, 0.36, 12.4], "300 to 350": [7.3, 0.292, 6.6, 0.34, 15.8], "350 to 400": [7.2, 0.307, 6.5, 0.33, 13.5], "400 to 450": [7.4, 0.307, 6.1, 0.33, 13.8], "450 to 500": [6.8, 0.303, 5.1, 0.31, 9.5], "500 to 550": [6.3, 0.277, 4.0, 0.3, 7.3], "550 to 600": [5.2, 0.259, 2.8, 0.28, 4.9], "600 to 650": [3.1, 0.245, 1.4, 0.25, 1.9], "650 to 700": [3.2, 0.267, 1.4, 0.26, 1.6], "700 to 750": [2.9, 0.212, 0.9, 0.18, 1.1], "750 to 800": [2.2, 0.121, 0.4, 0.1, 1.4], "800 to 850": [0.4, 0.043, 0.0, 0.05, 0.2], "850 to 900": [0.1, 0.057, 0.0, 0.03, 0.1]}}, "dielectric_response": {"method": "Perturbation theory in r²SCAN+rVV10 by our DFT code, on a shifted 2×2×2 mesh, with the ions' part from the harmonic modes at Γ. One soft mode can dominate that part in a cell, so these are medians over every cell.", "known_error": "These weren't themselves checked against measurements. In 356 oxide cells both constants were a median 2% above those of a method in VASP, whose static constant erred by about 25% against measured oxides. That one was 1.6 to 1.8 times too high for five of nine films with much La or Zr, and only 0.4 to 0.6 of the four highest measured constants, those of Nb₂O₅, SrTa₂O₆, LaLuO₃ and a bismuth borate.", "electronic_dielectric_constant": 4.55, "static_dielectric_constant": 24.0, "mean_born_charges_e": {"Hf": 4.88, "La": 4.29, "N": -3.1, "O": -2.59, "Zr": 5.0}}, "notes_on_the_results": {"remarks": ["1 of the 6 melts showed Bragg peaks at first, and ended amorphous only when cooled again, faster."]}, "run_times": ["r²SCAN+rVV10 relaxation, perturbation theory with a field and Allen–Feldman sums in our DFT code, 6 runs (99 to 104 atoms): 698 to 848 s each on 16 vCPUs (AMD EPYC)."]}